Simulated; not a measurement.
{"formula": "La2Ni3Al5", "space_group": "Cmc2_1", "property": "electric field gradients and quadrupole couplings", "method": {"name": "r²SCAN", "program": "our DFT code", "known_error": "In our tests on 74 crystals, 83 quadrupole couplings of various elements lay typically 10% from the measured ones, and within 25% four times in five, though small ones can be far off."}, "notes": ["The gradients are for atoms at rest. Vzz is the tensor's principal value of largest size. A coupling is the size of eQVzz/h, for the isotope's tabulated quadrupole moment Q (Stone, IAEA, INDC(NDS)-0833, 2021). A site's number counts its element's sites in the structure's order."], "caution": "Some of these results are doubtful; see the notes after them.", "structure": {"cell": {"a": 4.219, "b": 24.956, "c": 6.784}, "sites": [["La", "4a", 0, 0.0275, 0], ["La", "4a", 0, 0.3253, 0.0826], ["Ni", "4a", 0, 0.1093, 0.7638], ["Ni", "4a", 0, 0.2704, 0.5942], ["Ni", "4a", 0, 0.4475, 0.7943], ["Al", "4a", 0, 0.0978, 0.3895], ["Al", "4a", 0, 0.2071, 0.902], ["Al", "4a", 0, 0.2128, 0.2863], ["Al", "4a", 0, 0.367, 0.5643], ["Al", "4a", 0, 0.4448, 0.1587]], "relaxed_in": "r²SCAN", "starting_structure": "a guess, made by putting other elements into a known structure and scaling its cell"}, "values": {"sites": {"La1": {"Vzz_1e21_V_per_m2": 17.5, "asymmetry": 0.24, "isotope": "139La", "quadrupole_coupling_size_MHz": 87.2, "highest_NQR_line_MHz": 18.6}, "La2": {"Vzz_1e21_V_per_m2": -10.8, "asymmetry": 0.74, "isotope": "139La", "quadrupole_coupling_size_MHz": 53.6, "highest_NQR_line_MHz": 10.8}, "Ni1": {"Vzz_1e21_V_per_m2": 8.34, "asymmetry": 0.26, "isotope": "61Ni", "quadrupole_coupling_size_MHz": 32.7, "highest_NQR_line_MHz": 16.5}, "Ni2": {"Vzz_1e21_V_per_m2": 1.39, "asymmetry": 0.01, "isotope": "61Ni", "quadrupole_coupling_size_MHz": 5.43, "highest_NQR_line_MHz": 2.71}, "Ni3": {"Vzz_1e21_V_per_m2": -1.62, "asymmetry": 0.06, "isotope": "61Ni", "quadrupole_coupling_size_MHz": 6.34, "highest_NQR_line_MHz": 3.17}, "Al1": {"Vzz_1e21_V_per_m2": 2.4, "asymmetry": 0.51, "Vzz_axis": "at 88° to its shortest bond (to Ni)", "isotope": "27Al", "quadrupole_coupling_size_MHz": 8.52, "highest_NQR_line_MHz": 2.44}, "Al2": {"Vzz_1e21_V_per_m2": -1.46, "asymmetry": 0.86, "Vzz_axis": "at 56° to its shortest bond (to Ni)", "isotope": "27Al", "quadrupole_coupling_size_MHz": 5.19, "highest_NQR_line_MHz": 1.4}, "Al3": {"Vzz_1e21_V_per_m2": 1.96, "asymmetry": 0.78, "Vzz_axis": "at 85° to its shortest bond (to Ni)", "isotope": "27Al", "quadrupole_coupling_size_MHz": 6.96, "highest_NQR_line_MHz": 1.91}, "Al4": {"Vzz_1e21_V_per_m2": -3.65, "asymmetry": 0.4, "Vzz_axis": "at 17° to its shortest bond (to Ni)", "isotope": "27Al", "quadrupole_coupling_size_MHz": 12.9, "highest_NQR_line_MHz": 3.77}, "Al5": {"Vzz_1e21_V_per_m2": -0.19, "asymmetry": 0.66, "Vzz_axis": "at 64° to its shortest bond (to Ni)", "isotope": "27Al", "quadrupole_coupling_size_MHz": 0.666, "highest_NQR_line_MHz": 0.186}}}, "ground_state": {"method": "r²SCAN", "program": "our DFT code", "energy_above_hull_meV_per_atom": 158, "magnetic_order": "none"}, "notes_on_the_results": {"notes": ["At Al5, a coarser mesh of k-points changes the gradient by 5%.", "By Löwdin's projections, Al1's p orbital along the axis of Vzz holds 0.65 electrons, and the two across it 0.78 each on average; Al3's p orbital along the axis of Vzz holds 0.68 electrons, and the two across it 0.78 each on average; Al4's p orbital along the axis of Vzz holds 0.83 electrons, and the two across it 0.64 each on average. These counts move charge from anions to cations, so they compare only between sites with like neighbours, and to about 0.03 electron. In our tests an imbalance of under 0.2 electron followed the gradient poorly.", "The gradient at Ni1, Ni2 and Ni3 is less sure than the known error says. In our repeats of gradients over 0.3 × 10²¹ V/m² that passed our other checks, our DFT code's and VASP's sizes differed by over a quarter at 17 of 48 sites of Ni and 12 of 44 of Ir, against 4% of all others.", "At La1, La2, Ni1, Ni2 and Ni3, a coarser mesh of k-points may change the gradient by up to a quarter, or by 0.04 × 10²¹ V/m² where it is small.", "Where the asymmetry is near 1, Vzz's sign and axis say little."]}, "run_times": {"this_property": ["Our DFT code, r²SCAN single point with electric field gradients, 2 runs (20 atoms): 19 s (336 k-points) and 51 s (560 k-points) on 16 vCPUs (AMD EPYC).", "Our DFT code, r²SCAN single point (20 atoms, 336 k-points): 64 s on 16 vCPUs (Intel Xeon).", "Together these used 36 vCPU-minutes."]}}